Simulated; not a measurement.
{"formula": "Fe2Ni3Rh4", "space_group": "C2/m", "property": "plasma frequency and Fermi velocity", "method": {"name": "r²SCAN", "program": "The DFT code and BoltzTraP2 26.3.1", "known_error": "In our tests on 28 metals, its plasma frequencies missed the measured ones by 13% in the median and were mostly too high, most of all in the magnets Fe and FeSn, at 1.7 and 2.6 times the measured."}, "notes": ["BoltzTraP2 interpolated the bands from 4591 irreducible k-points. The sums over the Fermi surface are at 300 K, without spin–orbit coupling. The plasma frequency is Drude's, unscreened. All electrons are taken to have one mean free path λ, which isn't calculated. Correlations that make electrons heavier are left out.", "These are the figures of the magnetic order that is given, and can change much with that order.", "The remaining notes are on the crystal's structure and ground state.", "r²SCAN puts the magnetic metals Cr, Fe and Co too low in energy beside many of their compounds, so one that has been made can seem unstable, most of all where that element is among its competing phases.", "r²SCAN can give a metal moments that are too large, or that the real one lacks, and can choose the wrong order."], "caution": "The crystal's structure or ground state is in some doubt; see the notes after the results.", "structure": {"cell": {"a": 11.234, "b": 2.659, "c": 7.804, "beta": 103.02}, "sites": [["Fe", "4i", 0.3412, 0, 0.115], ["Ni", "2a", 0, 0, 0], ["Ni", "4i", 0.3292, 0, 0.4431], ["Rh", "4i", 0.001, 0, 0.6666], ["Rh", "4i", 0.3291, 0, 0.7861]], "relaxed_in": "r²SCAN", "starting_structure": "a calculated one from the Alexandria database"}, "values": {"plasma_frequency_eV": 4.69, "rms_fermi_velocity_1e5_m_per_s": 3.5, "resistivity_times_mean_free_path_1e-16_ohm_m2": 9.33, "lowest_plasma_frequency_eV": 3.86, "highest_plasma_frequency_eV": 5.8, "resistivity_times_mean_free_path_along_best_axis_1e-16_ohm_m2": 6.02, "resistivity_times_mean_free_path_along_worst_axis_1e-16_ohm_m2": 14.5, "spin_polarisation_of_current_percent": 32}, "ground_state": {"method": "r²SCAN", "program": "dft", "energy_above_hull_meV_per_atom": 82, "magnetic_order": "ferromagnetic"}, "notes_on_the_results": {"notes": ["The plasma frequency is 5.80 eV along b, 4.17 along c and 3.86 normal to the bc plane, with a root mean square of 4.69.", "The resistivity times λ is 6.02 × 10⁻¹⁶ Ω m² along b, 11.6 at 21° from c and 14.5 at 4° from [101], with a harmonic mean of 9.33.", "The mean plasma frequency is 3.80 eV for the majority spin and 2.75 eV for the minority spin, which add in squares. In these sums the two spins have 0.34 and 0.53 states per eV and atom, with root-mean-square velocities of 4.56 and 2.62 × 10⁵ m/s. With one relaxation time, the current's spin polarisation is 32%, in favour of the majority spin.", "The remaining notes are on the crystal's structure and ground state.", "The ground state leaves out spin–orbit coupling, which is strong on Rh, and can change or remove the moments, and with them the order and any gap."]}, "run_times": {"this_property": ["r²SCAN single point with band energies, 22 runs (9 atoms, 960 k-points, spin-polarised): from 40 s (bands at 382 k-points) to 1.7 min (bands at 320 k-points) on 16 vCPUs (Intel Xeon), summing to 22 min.", "BoltzTraP2, band interpolation and Boltzmann transport, 3 runs (9 atoms): from 39 s (21 bands, 208 irreducible k-points) to 58 s (22 bands, 1,527 irreducible k-points) on 4 vCPUs (AMD EPYC), summing to 2.3 min.", "BoltzTraP2, band interpolation and Boltzmann transport (9 atoms, 22 bands, 4,591 irreducible k-points): 80 s on 32 vCPUs (AMD EPYC).", "Together these used 6.6 vCPU-hours."]}}